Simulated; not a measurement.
{"formula": "Co3NiAl4", "space_group": "P4/mmm", "property": "altermagnetism and spin splitting", "method": {"name": "r²SCAN", "program": "dft", "known_error": "Its classing of a given order agreed with a second analysis for all 137 antiferromagnets in our tests, so it is as sure as the calculated order and structure."}, "notes": ["The remaining notes are on the crystal's structure and ground state.", "r²SCAN puts the magnetic metals Cr, Fe and Co too low in energy beside many of their compounds, so one that has been made can seem unstable, most of all where that element is among its competing phases.", "r²SCAN can give a metal moments that are too large, or that the real one lacks, and can choose the wrong order."], "caution": "The crystal's structure or ground state is in some doubt; see the notes after the results.", "structure": {"cell": {"a": 2.846, "c": 11.359}, "sites": [["Co", "1a", 0, 0, 0], ["Co", "2g", 0, 0, 0.2507], ["Ni", "1b", 0, 0, 0.5], ["Al", "2h", 0.5, 0.5, 0.1243], ["Al", "2h", 0.5, 0.5, 0.3725]], "relaxed_in": "r²SCAN", "starting_structure": "a calculated one from the Alexandria database"}, "values": {"is_altermagnet": false, "largest_spin_moment_within_a_sphere_μB": 0.73}, "ground_state": {"method": "r²SCAN", "program": "dft", "energy_above_hull_meV_per_atom": 5, "magnetic_order": "antiferromagnetic"}, "notes_on_the_results": {"notes": ["In the calculated order, spins are opposed in half of the Co1–Co1 pairs at 2.85 Å and in half of the Co2–Co2 pairs at 2.85 Å. An element's sites are numbered as they come in the structure. The real crystal's pattern can be another.", "It isn't an altermagnet, since a translation takes one spin's atoms to the other's, which makes the two spins' bands the same at every k-point. None of the orders that were searched is one.", "The remaining notes are on the crystal's structure and ground state.", "In its magnetic order, a distortion strains the crystal by up to 1.2%, which is averaged out in the structure that is given."]}}